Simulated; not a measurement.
{"material": "rutile TiO₂ with 1 Bi for Ti and 1 Ta for Ti in 16 formula units, in the lowest arrangement found, stress-free", "wanted": "its permittivity, soft modes and gap, as a capacitor's dielectric", "series": ["rutile TiO₂ with 1 M for Ti and 1 Ta for Ti in 16 formula units, in the lowest arrangement found, stress-free: M changes", "rutile TiO₂ with n times 1 Bi for Ti and 1 Ta for Ti, in the lowest arrangement found, stress-free: the share changes", "rutile TiO₂ with 1 Bi for Ti in 16 formula units, made neutral, in the lowest arrangement found, stress-free: what makes it neutral changes", "rutile TiO₂ with 1 Bi for Ti and 1 M for Ti in 16 formula units, in the lowest arrangement found, stress-free: M changes"], "method": "Plane-wave PAW DFT in VASP 6.6.1 (a patched build, r10 and r13), at 0 K and without spin, in a neutral periodic cell, Ti₁₄BiTaO₃₂. It has a cutoff of 600 eV, mostly the GW potentials, a correction for Pulay stress, and 8 k-points, moved a quarter of a step off Γ. The learned potential PET-MAD relaxed all 6 distinct arrangements of the added and missing atoms. It then searched for distortions from 190 shaken starts, and PBEsol relaxed its lowest 6 minima and went on from the lowest. The arrangements had two searches, of which the second and longer favoured symmetric ones, and replaced the first only if PBEsol put it 3 meV per formula unit lower. Each functional relaxed the atoms and the lattice itself, and went on downhill wherever a vibration at Γ was unstable, alone or with a strain, whose stiffness was taken from the learned potential. So only distortions with this cell's period were tried. PBEsol then relaxed the cell again from each minimum of a later search that had been lower, though by under 3 meV per formula unit. Its lowest may have another arrangement of the atoms, and the other functionals went on from that one. Force constants are by central differences: along all 141 directions in PBEsol, and along the soft and polar ones (22 in r²SCAN+rVV10 and 28 in the LDA) in the others, with PBEsol's between the rest. Optical permittivities and Born charges are by perturbation theory, which VASP doesn't have for meta-GGAs. So each permittivity that is labelled r²SCAN+rVV10 has that functional's structure and forces, but PBEsol's optical part and Born charges on that structure. For fields of 1 MV/cm, the atoms are relaxed at fixed strain under the field's forces on their zero-field Born charges, with the symmetry that the field leaves. Gaps are on a finer mesh through Γ. A hybrid's is for the r²SCAN+rVV10 structure, as PBEsol's gap there plus the hybrid's change from it on a coarse mesh. The dielectric-dependent hybrid is PBE0 with its share of exact exchange set to 1 over PBEsol's mean optical permittivity there.", "definitions": "Permittivities are relative and at fixed strain, for one domain with classical ions at 0 K, and have no part from moving walls, hopping defects or carriers. a, b and c are the conventional axes of the ideal rutile structure, as this cell deforms them. Where it shears them, values along a, b and c are along the three perpendicular directions that lie nearest to them. A mean is a third of the trace. A numerical range is for every force constant being 0.1 eV/Å² stiffer or softer, and a permittivity is given as over a value where a direction that carries a dipole is too flat to resolve. The permittivity between two fields is the change in electric displacement over the change in field, each applied to the relaxed cell. An axis's soft mode is the lowest transverse vibration that gives at least a tenth of the ions' permittivity along it, or else the one that gives most. Where several give about a tenth, a slight change in the forces can change which that is. A negative frequency is an imaginary one. A polar distortion is one that allows a polarisation which the ions on their ideal sites wouldn't, and may be only a dopant's off-centring. Shifts are from the nearest ideal sites, less the anions' mean shift. Their polarisation has no part from the electrons, and includes that of the atoms that move around a dopant or vacancy, which isn't ferroelectricity. Space groups hold within 0.012 Å, and coordinations are Hoppe's effective ones. A cell's framework is the bonds of the cations on Ti's sites, up to 1.3 times each one's mean length. The cell counts as its phase while it keeps most of the ideal framework's bonds, gains few others, and keeps roughly its shape, so it may be tilted, distorted, or rebuilt around a dopant.", "known_errors": ["Against measurements, where the first method is judged by marks that were set beforehand. In these checks alone, a cell with any polar distortion counts as having a 1/ε of 0, since none of the measured crystals is ferroelectric.", "1/ε of rutile, anatase, SnO₂ and GeO₂ at room temperature, in r²SCAN+rVV10, PBEsol and the LDA: 7 values are off by a mean 27%, 31% and 21%, or with signs −23%, −31% and −19% (mark 20%). That misses.", "1/ε of rutile, titanates and BaZrO₃ under 50 K, in r²SCAN+rVV10, PBEsol and the LDA: 6 values are off by a mean 32%, 49% and 31%, or with signs −27%, −49% and −2.7% (mark 20%). That misses.", "1/ε between undoped oxides or their axes, in r²SCAN+rVV10, PBEsol and the LDA: 20 changes are off by 23%, 24% and 26% of their mean size (mark 50%); the sign is right in 20, 20 and 20 of 20 (mark 80%). That passes. Scored again afterwards, with each polar cell's own permittivity: 20 changes are off by 24%, 26% and 26% of their mean size; the sign is right in 20, 19 and 20 of 20.", "1/ε with doping or alloying, in rutile, perovskites and MgO, where Al in rutile has only a sign, in r²SCAN+rVV10, PBEsol and the LDA: 7 changes are off by 132%, 122% and 136% of their mean size (mark 50%); the sign is right in 8, 5 and 7 of 10 (mark 80%). That misses. Scored again afterwards, with each polar cell's own permittivity: 7 changes are off by 62%, 72% and 63% of their mean size; the sign is right in 8, 6 and 7 of 10.", "SrTiO₃'s permittivity between ±1 MV/cm at room temperature, from a fit that is probably extrapolated, and which of two directions in rutile a field lowers more, in r²SCAN+rVV10, PBEsol and the LDA: 1 value is off by 39%, 54% and 17%, or with signs 39%, 54% and 17% (mark 30%); the sign is right in 1, 1 and 1 of 1 (mark 100%). That misses.", "Undoped oxides' soft modes at room temperature, in r²SCAN+rVV10, PBEsol and the LDA: 11 values are off by a mean 17%, 27% and 15%, or with signs −14%, −27% and −9% (mark 15%). That misses.", "Undoped oxides' lattice constants at room temperature, in r²SCAN+rVV10, PBEsol and the LDA: 12 values are off by a mean 0.2%, 0.3% and 1.2%, or with signs −0.2%, −0.3% and −1.2% (mark 0.5%). That passes.", "Undoped oxides' optical permittivity, which for the first method is PBEsol's on its structure, in r²SCAN+rVV10, PBEsol and the LDA: 7 values are off by a mean 15%, 16% and 15%, or with signs 15%, 16% and 15% (mark 10%). That misses.", "Undoped oxides' gaps, mostly optical ones, in HSE06, the dielectric-dependent hybrid, r²SCAN+rVV10, PBEsol and the LDA: 18 values are off by a mean 8%, 6%, 29%, 42% and 40%, or with signs −2.6%, 3.0%, −29%, −42% and −40% (mark 10%); 11 changes are off by 38%, 20%, 38%, 48% and 43% of their mean size (mark 50%); the sign is right in 10, 11, 10, 9 and 10 of 11 (mark 80%). That passes.", "Undoped rutile TiO₂ is much too soft here. Its permittivity in r²SCAN+rVV10 is about 270 along a and 440 along c, against a measured 90 and 167 at room temperature, and 115 and 251 at 4 K (Samara and Peercy). So it probably turns polar too readily with strain or dopants. In PBEsol even the stress-free crystal distorts, by its vibration at (½, ½, ¼), which the real one doesn't.", "A ferroelectric cell's permittivity is that of one frozen domain. So a dopant or strain that makes it more polar can lower it here, and yet raise it at room temperature, by bringing the Curie point nearer. No such permittivity has a check against measurements.", "A finer k-mesh moved a soft mode's force constant by up to 0.1 eV/Å² in rutile, anatase and SrTiO₃, which is about 3% of a permittivity of 100, and 30% of one of 1,000. Equivalent axes can differ by as much. Four cases were repeated whole on finer meshes, which moved their gaps by under 1%.", "In the first 63 repeats in Quantum ESPRESSO, with other potentials, PBEsol's 1/ε differed by a median 3%. Soft crystals differed more: KTaO₃'s permittivity was about 330 here and 2,500 there, and BaO's 109 and 75.", "A doped cell is one arrangement, and not an average over them. So the arrangement, and the cell's shape, can decide the sign of a change, and of a trend with the share.", "The learned potential slightly favours polar forms. Of the first 135 cells that were searched again from another seed, two ended lower, by 1 and 4 meV per formula unit. "], "doubts": ["Some of these results are doubtful; see the notes after them."], "static_permittivity_along_a_b_c": {"r²SCAN+rVV10": [195, 204, 510], "PBEsol": [170, 181, 610], "LDA": [219, 219, 640]}, "mean_static_permittivity": {"r²SCAN+rVV10": 302, "PBEsol": 321, "LDA": 358}, "principal_static_permittivities": {"r²SCAN+rVV10": [154, 224, 530], "PBEsol": [129, 202, 630], "LDA": [187, 251, 640]}, "optical_permittivity_along_a_b_c": {"PBEsol on the r²SCAN+rVV10 structure": [7.33, 7.33, 8.59], "PBEsol": [7.18, 7.17, 8.47], "LDA": [7.56, 7.56, 8.78]}, "along c (the most polarisable axis in PBEsol)": {"static_permittivity's_numerical_range": {"r²SCAN+rVV10": [422, 650], "PBEsol": [487, 850], "LDA": [530, 820]}, "permittivity_between_fields_of_±1_MV_per_cm": {"r²SCAN+rVV10": 333, "PBEsol": 405, "LDA": 291}, "polarisation_gained_in_each_field_uC_per_cm2": {"r²SCAN+rVV10": [24.09, 34.65], "PBEsol": [27.32, 44.21], "LDA": [25.68, 25.68]}, "energy_stored_in_each_field_J_per_cm3": {"r²SCAN+rVV10": [10.75, 9.61], "PBEsol": [10.17, 10.25], "LDA": [9.4, 9.4]}}, "soft_mode_along_a_b_c_per_cm": {"r²SCAN+rVV10": [29, 29, 43], "PBEsol": [36, 36, 46], "LDA": [28, 28, 48]}, "its_share_of_the_ions'_permittivity": {"r²SCAN+rVV10": [0.19, 0.2, 0.35], "PBEsol": [0.1, 0.13, 0.68], "LDA": [0.13, 0.13, 0.5]}, "the_cell's_lowest_and_highest_optical_vibration_per_cm": {"PBEsol": [36, 804]}, "gap_eV": {"r²SCAN+rVV10": 1.5, "PBEsol": 1.38, "LDA": 1.17, "HSE06": 2.35, "dielectric-dependent hybrid": 2.22}, "dielectric-dependent_hybrid's_share_of_exact_exchange": 0.129, "space_group": {"r²SCAN+rVV10": "P1, with a polar distortion", "PBEsol": "P1, with a polar distortion", "LDA": "C2, with a polar distortion"}, "a_b_c_A": {"r²SCAN+rVV10": [4.635, 4.635, 3.004], "PBEsol": [4.647, 4.646, 2.995], "LDA": [4.6, 4.6, 2.971]}, "angles_deg": {"r²SCAN+rVV10": [90.0, 90.0, 90.5], "PBEsol": [90.0, 89.9, 90.6], "LDA": [90.0, 90.0, 90.3]}, "volume_per_formula_unit_A3": {"r²SCAN+rVV10": 32.27, "PBEsol": 32.32, "LDA": 31.44}, "mean_polar_shift_of_Ti_along_a_b_c_A": {"r²SCAN+rVV10": [-0.02, 0.02, 0.017], "PBEsol": [-0.022, 0.021, 0.027], "LDA": [-0.013, 0.013, 0.0]}, "polarisation_of_the_ions'_shifts_by_formal_charges_uC_per_cm2": {"r²SCAN+rVV10": 6.4, "PBEsol": 7.8, "LDA": 3.7}, "what_explains_them_in_r²SCAN+rVV10": {"by_element": {"Ti": {"mean_bond_A": 1.956, "shortest_bond_A": 1.857, "coordination": 5.8, "largest_shift_A": 0.15, "mean_PBEsol_born_charge_along_a_b_c_e": [6.17, 6.18, 7.35]}, "Bi": {"mean_bond_A": 2.244, "shortest_bond_A": 2.217, "coordination": 6.0, "largest_shift_A": 0.01, "mean_PBEsol_born_charge_along_a_b_c_e": [4.91, 4.9, 6.21]}, "Ta": {"mean_bond_A": 1.984, "shortest_bond_A": 1.945, "coordination": 6.0, "largest_shift_A": 0.05, "mean_PBEsol_born_charge_along_a_b_c_e": [7.2, 7.16, 8.91]}, "O": {"largest_shift_A": 0.31, "mean_PBEsol_born_charge_along_a_b_c_e": [-3.08, -3.08, -3.69]}}, "framework's_bonds": {"ideal": 96, "lost": 0, "new": 0}, "valence_edge": {"over_the_mean_potential_at_the_oxygen_cores_eV": 123.48, "elements'_shares": {"O": 0.57, "Bi": 0.25, "Ti": 0.18}}, "conduction_edge": {"over_the_mean_potential_at_the_oxygen_cores_eV": 124.97, "elements'_shares": {"Ti": 0.88, "O": 0.06, "Ta": 0.06}}}, "changes": {"from": "rutile TiO₂, stress-free", "1000 over the mean static permittivity": {"r²SCAN+rVV10": 0.2, "PBEsol": 1.0, "LDA": -1.3, "methods_agree_on_the_sign": "no"}, "the permittivity between fields of ±1 MV/cm along the most polarisable axis": {"r²SCAN+rVV10": 29.0, "PBEsol": -10.0, "LDA": 19.0, "methods_agree_on_the_sign": "no"}, "the gap, in eV": {"r²SCAN+rVV10": -0.71, "PBEsol": -0.49, "LDA": -0.67, "HSE06": -1.05, "dielectric-dependent hybrid": -0.78, "methods_agree_on_the_sign": "yes"}}, "r²SCAN+rVV10_structure": {"cell_A": [[4.616, 4.614, 6.01], [4.613, 4.615, -6.008], [-4.658, 4.656, -6.011]], "fractional_positions": {"Ti": "0.1369 0.3633 0.0146; 0.0099 0.9932 0.0069; 0.3825 0.1171 0.0151; 0.1209 0.8792 0.4921; 0.0098 0.4913 0.5159; 0.3653 0.6347 0.4930; 0.2558 0.2434 0.5151; 0.5007 0.9985 0.5043; 0.8771 0.1230 0.4939; 0.2454 0.7577 0.9783; 0.6279 0.8717 0.0148; 0.4959 0.5007 0.9876; 0.7533 0.2435 0.0059; 0.7533 0.7478 0.5038", "Bi": "0.6229 0.3775 0.4968", "Ta": "0.8783 0.6220 0.0062", "O": "0.1025 0.0959 0.4998; 0.2240 0.2760 0.6986; 0.4778 0.0362 0.6915; 0.0255 0.4747 0.3017; 0.0949 0.6004 0.9920; 0.2835 0.2293 0.3042; 0.1552 0.1519 0.0053; 0.3422 0.3503 0.9929; 0.5998 0.0929 0.0059; 0.0251 0.9745 0.8059; 0.2715 0.7286 0.7933; 0.1460 0.6555 0.5000; 0.3441 0.8547 0.4990; 0.5298 0.4704 0.8058; 0.2213 0.7787 0.1925; 0.3699 0.4192 0.4985; 0.5806 0.6313 0.4977; 0.7924 0.2075 0.8352; 0.4550 0.5449 0.1600; 0.6659 0.1226 0.4974; 0.8776 0.3332 0.4983; 0.7182 0.2817 0.1912; 0.9758 0.0242 0.2026; 0.7235 0.7767 0.6977; 0.9631 0.5229 0.6916; 0.5235 0.9764 0.2981; 0.3999 0.9071 0.9924; 0.7697 0.7174 0.3042; 0.6472 0.6578 0.9925; 0.8481 0.8468 0.0055; 0.9069 0.3981 0.0059; 0.9034 0.8978 0.4987"}}, "notes_on_the_results": {"doubts": ["In r²SCAN+rVV10, PBEsol and the LDA a vibration that carries a dipole is so soft that the static permittivity along c (the most polarisable axis in PBEsol) is uncertain by more than 20%.", "The functionals differ more than twofold on the polarisation of its ions' shifts, so their static permittivities are for different states.", "In r²SCAN+rVV10 and PBEsol a field of 1 MV/cm seems to switch the cell to another polarisation or form, which may even lie slightly lower, so the permittivity between the fields includes that jump, and may not be reversible.", "In r²SCAN+rVV10, PBEsol and the LDA the cell is polar, so its permittivity may be a frozen ferroelectric's, and far from that at room temperature."]}, "run_times": ["a search with the learned potential PET-MAD, 3 runs (48 atoms): 203 to 319 s each on 16 vCPUs (AMD EPYC, Intel Xeon).", "a search with the learned potential PET-MAD, 3 runs (48 atoms): 341 to 537 s each on 32 vCPUs (AMD EPYC, Intel Xeon).", "PBEsol relaxation in VASP, 30 runs (48 atoms): 200 to 1,597 s each on 32 vCPUs (AMD EPYC, Intel Xeon).", "PBEsol forces on displaced atoms in VASP, 49 runs (48 atoms): 1,293 to 4,367 s each on 32 vCPUs (AMD EPYC, Intel Xeon).", "r²SCAN+rVV10 relaxation in VASP, 8 runs (48 atoms): 636 to 2,906 s each on 32 vCPUs (AMD EPYC, Intel Xeon).", "PBEsol permittivity and Born charges by perturbation theory in VASP, 5 runs (48 atoms): 1,744 to 5,167 s each on 32 vCPUs (AMD EPYC, Intel Xeon).", "r²SCAN+rVV10 forces on displaced atoms in VASP, 28 runs (48 atoms): 925 to 2,623 s each on 32 vCPUs (AMD EPYC, Intel Xeon).", "LDA relaxation in VASP, 7 runs (48 atoms): 564 to 1,266 s each on 32 vCPUs (AMD EPYC, Intel Xeon).", "LDA forces on displaced atoms in VASP, 14 runs (48 atoms): 202 to 2,970 s each on 32 vCPUs (AMD EPYC, Intel Xeon).", "r²SCAN+rVV10 relaxation under constant forces in VASP, 15 runs (48 atoms): 1,149 to 4,574 s each on 32 vCPUs (AMD EPYC, Intel Xeon).", "PBEsol relaxation under constant forces in VASP, 11 runs (48 atoms): 585 to 1,798 s each on 32 vCPUs (AMD EPYC, Intel Xeon).", "LDA permittivity and Born charges by perturbation theory in VASP, 2 runs (48 atoms): 4,092 to 5,201 s each on 32 vCPUs (AMD EPYC, Intel Xeon).", "LDA relaxation under constant forces in VASP, 6 runs (48 atoms): 488 to 1,366 s each on 32 vCPUs (AMD EPYC, Intel Xeon).", "r²SCAN+rVV10 levels on a fine mesh in VASP (48 atoms): 1,552 s on 32 vCPUs (AMD EPYC).", "PBEsol levels on a fine mesh in VASP, 4 runs (48 atoms): 867 to 1,034 s each on 32 vCPUs (AMD EPYC, Intel Xeon).", "LDA levels on a fine mesh in VASP (48 atoms): 692 s on 32 vCPUs (Intel Xeon).", "HSE06 single point in VASP, 3 runs (48 atoms): 3,453 to 7,295 s each on 32 vCPUs (AMD EPYC, Intel Xeon).", "dielectric-dependent hybrid single point in VASP (48 atoms): 2,661 s on 32 vCPUs (Intel Xeon)."]}